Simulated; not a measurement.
{"formula": "Li5ThO5", "space_group": "C2/m", "property": "relaxed structure and formation energy", "method": {"name": "r²SCAN", "program": "our DFT code", "known_error": "On oxides and halides in our tests, it missed measured formation enthalpies by 0.07 eV per atom and volumes by 1% on average. Its competing phases and elements may have used any of our builds. Put on one zero, their energies agreed within 0.13 meV per atom in nine of ten, but about one magnetic run in fifty ended in another state."}, "notes": ["The values with spin–orbit coupling rest on a further run, with no atom moved and the spins started along c. All the others leave it out. In our tests on ThN and ThTe, the coupling raised the formation energy by 0.01 eV per atom in our DFT code, but by 0.06 and 0.03 in VASP.", "The hull is built from a list of measured and predicted phases of these elements, in the same method. Most of those were relaxed by a learned potential and then loosely by DFT, which in a few left the potential's cell as it was.", "In our tests the cohesive energies of Th to Cm missed by up to 1 eV per atom.", "The states at the Fermi level are averaged over about 0.1 eV.", "A label such as Li1 counts that element's sites, in the structure's order.", "The formation energy is relative to bcc Li, fcc Th and O₂ molecules.", "Our list of phases has no other structure of this formula, so none was compared.", "Thorium has no stable isotope, so this crystal is radioactive.", "r²SCAN can give a metal moments that are too large, or that the real one lacks, and can choose the wrong order."], "caution": "Some of these results are doubtful; see the notes after them.", "structure": {"cell": {"a": 10.544, "b": 4.479, "c": 6.284, "beta": 116.26}, "sites": [["Li", "2a", 0, 0, 0], ["Li", "4i", 0.2729, 0, 0.1667], ["Li", "4i", 0.3119, 0, 0.6368], ["Th", "2c", 0, 0, 0.5], ["O", "2d", 0, 0.5, 0.5], ["O", "4i", 0.1445, 0, 0.3097], ["O", "4i", 0.1986, 0, 0.8262]], "relaxed_in": "r²SCAN", "before_relaxation": {"source": "a guess, made by putting other elements into a known structure and scaling its cell", "space_group": "C2/m", "cell": {"a": 10.471, "b": 4.483, "c": 6.28, "beta": 110.51}, "sites": [["Li", "2a", 0, 0, 0], ["Li", "4i", 0.2812, 0, 0.153], ["Li", "4i", 0.3092, 0, 0.6408], ["Th", "2c", 0, 0, 0.5], ["O", "2d", 0, 0.5, 0.5], ["O", "4i", 0.1487, 0, 0.3176], ["O", "4i", 0.1698, 0, 0.8236]]}}, "values": {"formation_energy_eV_per_atom": -2.311, "energy_above_hull_meV_per_atom": 192, "cohesive_energy_eV_per_atom": 4.86, "band_gap_eV": 0.0, "states_at_fermi_level_per_eV_per_atom": 0.25, "unenhanced_sommerfeld_coefficient_mJ_per_K2_per_mol_of_atoms": 0.58, "density_g_per_cm3": 4.33, "volume_Å3_per_atom": 12.1, "magnetic_order": "ferromagnetic", "kind_of_order_is_decided_in_this_method": false, "net_moment_μB_per_formula_unit": 1.0, "formation_energy_with_spin_orbit_eV_per_atom": -2.329, "band_gap_with_spin_orbit_eV": 0.0, "states_at_fermi_level_with_spin_orbit_per_eV_per_atom": 0.28, "dimensions_of_bonding": 3, "is_polar": false, "nearest_neighbours_Å": {"Li–O": 1.87, "Th–O": 2.19}, "neighbours": {"Li1": "4 O (2 at 1.87 and 2 at 2.76 Å, the nearest two 180° apart) and 2 Li at 2.59 Å", "Li2": "5 O (2 at 1.93, 2 at 2.26 and 1 at 2.38 Å, the nearest two 120° apart)", "Li3": "5 O (2 at 2.03, 2 at 2.28 and 1 at 2.49 Å, the nearest two 97° apart) [LiO₅ square pyramid]", "Th": "6 O (2 at 2.19, 2 at 2.24 and 2 at 2.32 Å) [ThO₆ octahedron, angles 85 to 95°]", "O1": "2 Th at 2.24 Å and 4 Li (2 at 2.38 and 2 at 2.49 Å)", "O2": "5 Li (3 at 1.87 to 2.03 and 2 at 2.28 Å) and 1 Th at 2.32 Å", "O3": "5 Li (4 at 1.93 to 2.26 and 1 at 2.76 Å) and 1 Th at 2.19 Å"}, "shortest_distances_of_other_pairs_Å": {"Li–Th": 3.01}, "lowest_mixture_of_other_formulas": [{"formula": "Li2O", "space_group": "Fm-3m", "share_of_atoms": 0.545, "formation_energy_eV_per_atom": -1.982, "structure_is_from": "the Materials Project"}, {"formula": "ThO2", "space_group": "Fm-3m", "share_of_atoms": 0.273, "formation_energy_eV_per_atom": -4.194, "structure_is_from": "the Materials Project"}, {"formula": "Li2O2", "space_group": "P6_3/mmc", "share_of_atoms": 0.182, "formation_energy_eV_per_atom": -1.528, "structure_is_from": "the Materials Project"}], "energy_above_that_mixture_meV_per_atom": 192}, "notes_on_the_results": {"notes": ["DFT reaches this structure both by itself and after a learned potential has taken the relaxation's first steps. No distortion of lower symmetry was looked for, except any that an order of spins or orbitals brings, so the crystal may be unstable against one.", "Through its 4 O, Li1 shares edges with 2 Li and 2 Th, and corners with 12 Li (Li–O–Li 96 to 176°). Through its 5 O, Li2 shares edges with 6 Li and 2 Th, and corners with 7 Li (Li–O–Li 96 to 180°) and 2 Th. Through its 5 O, Li3 shares edges with 5 Li and 3 Th, and corners with 9 Li (Li–O–Li 100 to 180°). Through its 6 O, Th shares edges with 12 Li, and corners with 4 Li and 2 Th (Th–O–Th 180°).", "The magnetic order is undecided, since the lowest states are too close to rank with confidence.", "Its Fermi level lies about 0.4 eV below a gap of about 3.5 eV, with 1 hole between them for every 11 atoms. The crystal's carriers and moments are those of holes in its anions' p bands. A functional without exact exchange spreads such holes too far, and so can a hybrid on the same symmetric structure. A real crystal would probably trap them, on single anions or in bonds between two, and not be a magnetic metal."]}, "run_times": {"relaxation_and_ground_state": ["The learned potential PET-MAD, first guess at the structure, which DFT may not use (11 atoms): 24 s on 4 vCPUs (Intel Xeon).", "Our DFT code, r²SCAN single point, 12 runs (11 atoms): from 8 s (144 k-points, light settings) to 31 s (180 k-points, spin-polarised, light settings) on 4 vCPUs, summing to 3.4 min.", "Our DFT code, r²SCAN single point, 11 runs (spin-polarised): from 5 s (22 atoms, 72 k-points, light settings) to 31 s (11 atoms, 768 k-points) on 16 vCPUs, summing to 2.8 min.", "Our DFT code, r²SCAN relaxation, 5 runs (spin-polarised): from 4 s (11 atoms, 120 k-points, 2 steps) to 33 s (22 atoms, 144 k-points, 8 steps) on 16 vCPUs, summing to 1.7 min.", "Our DFT code, r²SCAN single point (11 atoms, 144 k-points, spin-polarised, light settings): 37 s on 4 vCPUs (AMD EPYC).", "Our DFT code, r²SCAN single point, 6 runs (spin-polarised, light settings): from 20 s (22 atoms, 98 k-points) to 64 s (44 atoms, 50 k-points) on 16 vCPUs (Intel Xeon), summing to 4.1 min.", "Our DFT code, r²SCAN single point with band energies, 2 runs (11 atoms, 768 k-points, spin-polarised): 11 s (bands at 5 k-points) and 42 s (bands at 468 k-points) on 16 vCPUs.", "Our DFT code, r²SCAN single point with density of states (11 atoms, 144 k-points, 1,152-point k-mesh for the density of states, spin-polarised): 13 s on 16 vCPUs (Intel Xeon).", "Our DFT code, r²SCAN+SOC single point with density of states (11 atoms, 144 k-points, 1,152-point k-mesh for the density of states): 37 s on 16 vCPUs (Intel Xeon).", "Together these used 3.0 vCPU-hours."]}}